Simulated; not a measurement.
{"formula": "BaCd2Ge2", "space_group": "I4/mmm", "property": "Raman spectrum", "method": {"name": "harmonic modes at Γ, from force constants by perturbation theory in r²SCAN", "program": "The DFT code, with our own scripts for the modes and their symmetries", "known_error": "In our tests on 8 metals, half of 23 measured Raman lines were met within 2.1%, but three were 13 to 15% off."}, "notes": ["Only a few kinds of bond are examined in naming a mode's motion, so it may also stretch others.", "The lines' areas aren't calculated.", "The k-points can move a metal's low modes far: in our tests a denser mesh raised one by half in one metal, and made a large imaginary one real in another."], "caution": "Some of these results are doubtful; see the notes after them.", "values": {"lines_allowed_by_symmetry": 4, "strongest_line_cm-1": null, "strongest_line_percent_of_area": null, "strongest_line_efficiency_1e-9_per_cm_per_sr": null, "total_efficiency_1e-9_per_cm_per_sr": null, "lines": [{"frequency_cm-1": 25, "symmetry": "Eg", "kinetic_energy_and_motion": "Ge 52%, Cd 48%"}, {"frequency_cm-1": 85, "symmetry": "B1g", "kinetic_energy_and_motion": "Cd 100%"}, {"frequency_cm-1": 149, "symmetry": "Eg", "kinetic_energy_and_motion": "Cd 52%, Ge 48%"}, {"frequency_cm-1": 212, "symmetry": "A1g", "kinetic_energy_and_motion": "Ge 100%; stretches Ge–Ge"}], "optical_modes_by_where_symmetry_allows_them": {"Raman": "A1g + B1g + 2Eg", "infrared": "2A2u + 2Eu"}}, "structure": {"cell": {"a": 4.741, "c": 11.179}, "sites": [["Ba", "2a", 0, 0, 0], ["Cd", "4d", 0, 0.5, 0.25], ["Ge", "4e", 0, 0, 0.386]], "relaxed_in": "r²SCAN", "starting_structure": "a measured one from the Crystallography Open Database"}, "ground_state": {"method": "r²SCAN", "program": "dft", "energy_above_hull_meV_per_atom": 0, "magnetic_order": "none"}, "notes_on_the_results": {"notes": ["In r²SCAN the crystal has no gap, so any laser would be in resonance.", "A separate calculation of its harmonic spectrum, by frozen waves, found no imaginary mode at its own wavevectors."]}, "run_times": {"this_property": ["r²SCAN DFPT Γ-point phonons with their ground state (5 atoms, 864 k-points): 2.3 min on 16 vCPUs (Intel Xeon)."]}}